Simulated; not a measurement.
{"formula": "BiCu3O4", "space_group": "Pm-3n", "property": "magnetocrystalline anisotropy and orbital moments", "method": {"name": "r²SCAN with spin–orbit coupling, by second variation with a local stand-in for r²SCAN's exchange–correlation kernel in the spins' response", "program": "dft", "known_error": "On 20 ferromagnetic metals in our tests, given their measured structures and orders, it had the measured easy direction for 15 and the anisotropy constant within a factor of two for 10, but another order can reverse its sign."}, "notes": ["These values belong to the calculated collinear order, which may well not be the real one, and another order would have others.", "The finest k-mesh has 256 points, with 109 empty bands and a smearing of 0.1 eV.", "By its cubic symmetry the crystal has no anisotropy of second order.", "The remaining notes are on the crystal's structure and ground state.", "r²SCAN+U can choose the wrong magnetic order, or give one to a crystal that really has none."], "caution": "The crystal's structure or ground state is in some doubt; see the notes after the results.", "values": {"anisotropy_constant_MJ_per_m3": null}, "structure": {"cell": {"a": 5.711}, "sites": [["Bi", "2a", 0, 0, 0], ["Cu", "6c", 0.25, 0, 0.5], ["O", "8e", 0.25, 0.25, 0.25]], "relaxed_in": "r²SCAN+U (U = 3 eV on Cu)", "starting_structure": "a calculated one from the Alexandria database"}, "ground_state": {"method": "r²SCAN+U", "program": "dft", "energy_above_hull_meV_per_atom": 136, "magnetic_order": "ferromagnetic", "kind_of_order_is_decided_in_this_method": false}, "notes_on_the_results": {"notes": ["None of the figures below is given as a value, since it is an oxide or a halide that comes out as a metal, which is often false and then spoils the anisotropy.", "Spin–orbit coupling is added to the collinear state by second variation. In r²SCAN the spin moments within atomic spheres are Cu 0.45, O 0.19 μB. This calculation leaves out the U, so its moments and gap differ from the ground state's. The net spin moment gives μ₀M = 0.25 T.", "Orbital moments within atomic spheres, in second variation, with the spins along a, and positive where parallel to the atom's spin: Cu 0.032; O −0.002 μB.", "The remaining notes are on the crystal's structure and ground state.", "The magnetic order is undecided, since the lowest states are too close to rank with confidence.", "The crystal comes out as a metal with its U, which suits insulators: a U favours moments, and an order of charges or orbitals that would open a gap can be missed."]}, "run_times": {"this_property": ["r²SCAN single point with force-theorem magnetic anisotropy (16 atoms, 256 k-points, spin-polarised): 32 s on 16 vCPUs (AMD EPYC)."]}}